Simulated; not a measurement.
{"formula": "Ca(OH)2", "space_group": "P-3m1", "property": "the electronic and static permittivities, Born charges and optical vibrations at Γ", "method": {"name": "the dielectric response, starting from the crystal as relaxed in LDA", "program": "our DFT code", "run_in": "LDA", "as_run": ["Our DFT code calculated the response to a field and the vibrations at Γ by perturbation theory in LDA, for the relaxed crystal."], "by_quantity": ["birefringence: LDA, of the electrons alone, at long wavelengths; in size", "refractive index: LDA, of the electrons alone, at long wavelengths"], "in_general": "Perturbation theory gives the electronic permittivity and, except in most magnets, the Born charges. Where it can't take the ground state's functional, another stands in. Harmonic vibrations give the ions' part. Against measurements, r²SCAN's electronic permittivity was typically 5% off (HSE06's 2%), at worst 31% high or 66% low, and the top frequency 3%. Across 120 crystals, r²SCAN's static permittivity was typically 4% off below 20, and 21% above. Our DFT code gives the electrons' response and force constants. A repeat uses VASP. Our own scripts take slopes where runs give only forces or Berry phases, impose symmetry and sum rules, find the modes, and apply Gonze and Lee's formulas."}, "notes": ["Our DFT code calculated the response to a field and the vibrations at Γ by perturbation theory in LDA, for the relaxed crystal."], "values": {"electronic_permittivity": 2.9, "static_permittivity": 15.3, "refractive_index": 1.702, "birefringence": 0.067, "lowest_optical_vibration_at_Γ_in_cm⁻¹": 226, "highest_vibration_at_Γ_without_the_longitudinal_shift_in_cm⁻¹": 3626, "highest_vibration_at_Γ_with_the_longitudinal_shift_in_cm⁻¹": 3651}, "structure": {"cell": {"a": 3.498, "c": 4.617}, "sites": [["Ca", "1a", 0, 0, 0], ["O", "2d", "1/3", "2/3", 0.2461], ["H", "2d", "1/3", "2/3", 0.4579]], "relaxed_in": "LDA", "starting_structure": "a measured one from the Crystallography Open Database"}, "notes_on_the_results": {"notes": ["Electronic permittivity ε∞, with the ions held: 2.97 in the plane of a and b and 2.75 along c, with a mean of 2.90. Well below the gap and above the vibrations, the mean gives a refractive index of 1.702, and the birefringence is 0.067, with the lower index for a field along c.", "Born charges in e, as means over directions: Ca +2.31, O −1.60, H +0.45.", "Static permittivity, with the ions free and the cell held: 20.6 in the plane of a and b and 4.74 along c, with a mean of 15.3. Of the 12.4 that the ions add to the mean, 11.5 comes from the vibration at 226 cm⁻¹ (kinetic energy 66% H and 26% O). The polar vibrations' mean frequency, weighted by what each adds and taken over inverse squares, is 231 cm⁻¹.", "Optical vibrations at Γ, without the longitudinal shift, in cm⁻¹: 226* (×2), 264 (×2), 321* (×2), 357*, 391, 745 (×2), 3591, 3626*. Those marked * are infrared-active. The lowest one's kinetic energy is 66% H and 26% O, and the highest one's 94% H. With the field that a long polar wave brings, the highest frequency in any direction is 3651 cm⁻¹."]}, "run_times": {"this_calculation": ["Our DFT code, LDA DFPT Γ-point phonons, permittivity and Born charges with their ground state (5 atoms, 240 k-points, 288-point k-mesh for the field's response in a reduced basis): 16 s on 4 vCPUs (AMD EPYC)."]}}